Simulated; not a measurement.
{"material": "GaN with B on 8.33% of the cation sites, as a (0001) film at -2% biaxial strain", "series": ["GaN with 4 X on cation sites, in a cell of 48 formula units, as a film at -2% strain: the element X changes", "Wurtzites with 4 B on cation sites, in a cell of 48 formula units, as a film at -2% strain: the host changes", "GaN with n B on cation sites, in a cell of 48 formula units, as a film at -2% strain: the number n changes", "GaN with 4 B on cation sites, in a cell of 48 formula units, as a film: the strain changes"], "method": "Plane-wave PAW DFT in our DFT code, with static nuclei, in a neutral periodic cell of 48 formula units, Ga44B4N48. Structures were searched with the learned potential PET-MAD, which also proposed the steps, and relaxed on r²SCAN+rVV10's forces at the k-point (¼, ¼, ¼). Values in r²SCAN, PBEsol and LDA are each relaxed again in that functional, on its own lattice, and HSE06's are single points on the r²SCAN+rVV10 structures. Energies, gaps and charges are taken on four k-points that include Γ, after a search for lower electronic states, which also tries spin in the main method, and in the others if the gap is narrow. A gap is between the last filled and the first empty level there, a defect's included. The smooth cutoff is centred at 570 eV, or 510 eV in HSE06. The film is a bulk cell with no surfaces, whose plane is held at this strain from the same composition's stress-free wurtzite phase (positive is tensile). Its height is free. The cations are in one fixed quasi-random arrangement. Coordinations are Hoppe's effective ones, with their weighted bond lengths. The layered structure is the wurtzite's own cell, relaxed with each column's mean buckling held at zero, so it needn't be a minimum. Two cells' levels are lined up by the mean electrostatic potential at their N atoms. There is no vibrational, surface or interface energy.", "known_errors": ["The checks against measurements give mean differences, for r²SCAN+rVV10 unless another method is named. Our marks were set beforehand. A value's is in brackets, and changes between compositions or stresses have to be within 50% of their size, with 80% going the right way.", "The lattice constant a, against AlScN and GaScN films: 0.8% off on 13 values (mark 1%); the changes are 31% off; 9 of 9 go the right way. This met our marks.", "The ratio c/a, against AlScN, AlBN, GaScN and ZnMgO films: 0.9% off on 20 values (mark 1.5%); the changes are 33% off; 12 of 12 go the right way. This met our marks.", "The HSE06 gap, against AlScN, AlBN, AlYN and ZnMgO films: 12% off on 13 values (mark 10%); the changes are 39% off; 7 of 8 go the right way. This missed our marks.", "The dopant's share past which rock salt is lower than wurtzite, against where it first appears in films: 33% off on 4 values (mark 25%). This missed our marks. It's 49% against 35 to 40% in AlScN, 37% against 58% in ZnMgO, and 19% against 30% in AlCrN.", "Other dopants weren't checked, nor the effects of vacancies or strain.", "VASP's r²SCAN+rVV10 differs by 1% on 7 energies (of 339 meV per formula unit on average).", "In undoped crystals, on 33 energies (of 350 meV per formula unit on average), the differences from the RPA are 3% for r²SCAN+rVV10, 5% for r²SCAN, 9% for PBEsol, 6% for LDA and 4% for HSE06.", "A doped cell's stress-free phases are searched twice, the second time harder. So a lower form may remain.", "Another quasi-random arrangement of the dopants changed 36 energies between phases by 5% on average, and 27 meV per formula unit at most."], "energy_over_the_wurtzite_phase_meV_per_formula_unit": {"layered hexagonal (held flat)": {"r²SCAN+rVV10": 554.9, "r²SCAN": 525.3, "PBEsol": 530.8, "LDA": 568.7, "HSE06": 529.2, "methods_agree_on_the_sign": "yes"}}, "lowest_of_these": {"r²SCAN+rVV10": "wurtzite", "r²SCAN": "wurtzite", "PBEsol": "wurtzite", "LDA": "wurtzite", "HSE06": "wurtzite"}, "changes": {"from": "GaN with B on 8.33% of the cation sites, as a (0001) film at 0% biaxial strain", "the layered hexagonal (held flat) phase's energy over the wurtzite phase's, in meV per formula unit": {"r²SCAN+rVV10": 70.2, "r²SCAN": 55.2, "PBEsol": 62.1, "LDA": 71.2, "HSE06": 53.0, "methods_agree_on_the_sign": "yes"}, "the wurtzite phase's gap, in eV": {"r²SCAN+rVV10": 0.06, "r²SCAN": 0.06, "PBEsol": 0.06, "LDA": 0.05, "HSE06": 0.08, "methods_agree_on_the_sign": "yes"}, "the wurtzite phase's last filled and first empty levels, in eV": {"HSE06": [0.06, 0.14]}}, "phases": {"wurtzite": {"search": "PET-MAD relaxed 17 starts, of which 17 kept this phase, and r²SCAN+rVV10 refined 1.", "r²SCAN+rVV10": {"a_A": 3.063, "c_A": 5.144, "c_over_a": 1.68, "mean_u": 0.3723, "least_and_most_buckling_of_a_column_A": [0.59, 0.79], "volume_per_cation_site_A3": 20.89, "by_element": {"Ga": {"coordination": 4.0, "bond_A": 1.919, "bader_charge_e": 1.67}, "B": {"coordination": 3.9, "bond_A": 1.628, "bader_charge_e": 2.22}, "N": {"coordination": 3.7, "bond_A": 1.869, "bader_charge_e": -1.72}}, "mean_stress_in_the_plane_GPa": -10.3}, "r²SCAN": {"a_A": 3.069, "c_A": 5.154}, "PBEsol": {"a_A": 3.067, "c_A": 5.153}, "LDA": {"a_A": 3.039, "c_A": 5.109}, "gap_eV": {"r²SCAN+rVV10": 2.64, "r²SCAN": 2.64, "PBEsol": 2.16, "LDA": 2.39, "HSE06": 3.57}}, "layered hexagonal (held flat)": {"r²SCAN+rVV10": {"a_A": 3.063, "c_A": 5.658, "c_over_a": 1.847, "mean_u": 0.5, "least_and_most_buckling_of_a_column_A": [0.0, 0.0], "volume_per_cation_site_A3": 22.98, "by_element": {"Ga": {"coordination": 3.2, "bond_A": 1.844, "bader_charge_e": 1.67}, "B": {"coordination": 3.0, "bond_A": 1.464, "bader_charge_e": 2.29}, "N": {"coordination": 2.7, "bond_A": 1.756, "bader_charge_e": -1.72}}, "mean_stress_in_the_plane_GPa": -16.9}, "r²SCAN": {"a_A": 3.069, "c_A": 5.834}, "PBEsol": {"a_A": 3.067, "c_A": 5.767}, "LDA": {"a_A": 3.039, "c_A": 5.651}, "gap_eV": {"r²SCAN+rVV10": 2.49, "r²SCAN": 2.37, "PBEsol": 1.93, "LDA": 2.16, "HSE06": 3.34}, "last_filled_and_first_empty_levels'_shifts_from_the_wurtzite_phase_eV": {"HSE06": [-0.32, -0.55]}}}, "r²SCAN+rVV10_structure_of_the_wurtzite_phase": {"cell_A": [[9.188, 0.0, 0.0], [0.0, 10.609, 0.0], [0.0, 0.0, 10.289]], "fractional_positions": {"Ga": "0.0008 0.9974 0.0012; 0.1686 0.2500 0.0011; 0.9982 0.1666 0.2504; 0.1731 0.4172 0.2560; 0.0068 0.0002 0.5014; 0.1746 0.2473 0.5007; 0.9996 0.1656 0.7525; 0.1754 0.4168 0.7436; 0.0016 0.4994 0.0013; 0.1696 0.7506 0.0007; 0.9958 0.6673 0.2508; 0.1720 0.9181 0.2579; 0.0089 0.5021 0.5018; 0.1763 0.7478 0.5021; 0.9989 0.6679 0.7524; 0.1731 0.9174 0.7436; 0.3344 0.0000 0.9992; 0.4981 0.2568 0.9924; 0.3383 0.1630 0.2550; 0.4988 0.4246 0.2536; 0.4926 0.2537 0.5052; 0.3367 0.1688 0.7440; 0.3361 0.4982 0.9909; 0.5016 0.7489 0.0060; 0.3387 0.6600 0.2554; 0.5003 0.9127 0.2568; 0.4963 0.7468 0.4938; 0.3397 0.6571 0.7443; 0.4962 0.9166 0.7436; 0.6640 0.0004 0.0005; 0.8326 0.2517 0.0020; 0.6645 0.1699 0.2504; 0.8292 0.4255 0.2521; 0.6583 0.0033 0.5014; 0.8337 0.2526 0.5014; 0.6630 0.1743 0.7514; 0.8263 0.4183 0.7504; 0.6595 0.5018 0.9989; 0.8280 0.7473 0.0070; 0.8277 0.9115 0.2524; 0.6554 0.5031 0.4983; 0.8287 0.7481 0.4947; 0.6608 0.6607 0.7497; 0.8295 0.9144 0.7504", "B": "0.3355 0.9991 0.4990; 0.4986 0.4175 0.7362; 0.3393 0.4951 0.4976; 0.6644 0.6666 0.2485", "N": "0.9991 0.9948 0.1899; 0.1699 0.2483 0.1900; 0.0022 0.1695 0.4364; 0.1936 0.4240 0.4480; 0.9991 0.9973 0.6873; 0.1656 0.2483 0.6854; 0.9995 0.1661 0.9395; 0.1664 0.4159 0.9313; 0.0038 0.4989 0.1892; 0.1706 0.7501 0.1906; 0.0039 0.6711 0.4365; 0.1926 0.9246 0.4474; 0.9998 0.4999 0.6879; 0.1705 0.7460 0.6877; 0.9986 0.6685 0.9405; 0.1685 0.9171 0.9317; 0.3373 0.9974 0.1842; 0.4997 0.2576 0.1835; 0.3366 0.1426 0.4453; 0.4755 0.4245 0.4414; 0.3360 0.0035 0.6602; 0.4996 0.2742 0.6926; 0.3339 0.1655 0.9314; 0.4989 0.4193 0.9054; 0.3338 0.4991 0.1772; 0.5205 0.7390 0.1985; 0.3344 0.6387 0.4462; 0.4763 0.9242 0.4455; 0.3553 0.4878 0.6709; 0.5013 0.7493 0.6797; 0.3356 0.6671 0.9331; 0.4989 0.9144 0.9327; 0.6639 0.0010 0.1884; 0.8317 0.2557 0.1884; 0.6620 0.1728 0.4376; 0.8325 0.4224 0.4396; 0.6641 0.0053 0.6875; 0.8340 0.2509 0.6872; 0.6657 0.1679 0.9373; 0.8302 0.4193 0.9383; 0.6631 0.5233 0.1935; 0.8089 0.7375 0.1965; 0.6634 0.6678 0.4108; 0.8315 0.9198 0.4387; 0.6427 0.4890 0.6886; 0.8279 0.7453 0.6826; 0.6649 0.6671 0.9339; 0.8317 0.9143 0.9386"}}, "run_times": ["one phase's search with PET-MAD, and its r²SCAN+rVV10 relaxations in our DFT code (96 atoms): 140 s on 4 vCPUs (AMD EPYC).", "one phase's search with PET-MAD, and its r²SCAN+rVV10 relaxations in our DFT code (96 atoms): 143 s on 8 vCPUs (Intel Xeon).", "one phase's r²SCAN+rVV10 relaxations in our DFT code as a clamped film, with starts and steps from PET-MAD (96 atoms): 109 s on 8 vCPUs (AMD EPYC).", "one route's r²SCAN+rVV10 relaxations and elastic bands in our DFT code, with starts and steps from PET-MAD (96 atoms): 4,504 s on 8 vCPUs (Intel Xeon).", "r²SCAN+rVV10 single points in our DFT code, with a search for lower electronic states and Bader charges (96 atoms): 569 s on 8 vCPUs (Intel Xeon).", "the phases, bands and saddle relaxed again in r²SCAN, in our DFT code, with steps from PET-MAD (96 atoms): 1,166 s on 8 vCPUs (Intel Xeon).", "r²SCAN single points in our DFT code, with a search for lower electronic states (96 atoms): 127 s on 8 vCPUs (Intel Xeon).", "the phases, bands and saddle relaxed again in PBEsol, in our DFT code, with steps from PET-MAD (96 atoms): 576 s on 8 vCPUs (AMD EPYC).", "PBEsol single points in our DFT code, with a search for lower electronic states (96 atoms): 53 s on 8 vCPUs (AMD EPYC).", "the phases, bands and saddle relaxed again in LDA, in our DFT code, with steps from PET-MAD (96 atoms): 690 s on 8 vCPUs (Intel Xeon).", "LDA single points in our DFT code, with a search for lower electronic states (96 atoms): 168 s on 8 vCPUs (Intel Xeon).", "HSE06 single points in our DFT code, with a search for lower electronic states (96 atoms): 28 s on one H100."]}